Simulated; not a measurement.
{"formula": "C15H10MnO7", "space_group": "C2/c", "property": "magnetic ground state among collinear orders", "method": {"name": "r²SCAN+rVV10", "program": "dft", "known_error": "On insulators without a U in our tests, it told rightly whether a magnet has a net moment or is an antiferromagnet in 124 of 135, missed measured ordered moments by 0.4 μB on average, and gave an order to 9 of 22 that really have none. Its competing phases and elements may have used one too. Put on one zero, their energies agreed within 0.13 meV per atom in nine of ten, but about one magnetic run in fifty ended in another state."}, "notes": ["The moments are spins alone, and a site's is that within a sphere whose radius is about 0.4 of its atom's shortest bond.", "Without a U, the gap in r²SCAN+rVV10 of a compound with moments on an open d shell can be several times too narrow."], "caution": "Some of these results are doubtful; see the notes after them.", "values": {"magnetic_order": "antiferromagnetic", "kind_of_order_is_decided_in_this_method": true, "net_moment_μB_per_formula_unit": 0.0, "site_moments_μB": {"Mn": [4.19, -4.19]}, "list_of_orders": [{"order": "the ground state's order (spins opposed in all of the Mn–Mn pairs at 4.93 Å, none at 6.72 Å and all at 13.45 Å)", "energy_meV_per_magnetic_atom": -6.5}, {"order": "spins opposed in all of the Mn–Mn pairs at 4.93 Å, none at 6.72 Å and none at 13.45 Å", "energy_meV_per_magnetic_atom": -6.4}, {"order": "spins opposed in half of the Mn–Mn pairs at 4.93 Å, all at 6.72 Å and all at 13.45 Å", "energy_meV_per_magnetic_atom": -3.7}, {"order": "spins opposed in half of the Mn–Mn pairs at 4.93 Å, all at 6.72 Å and none at 13.45 Å", "energy_meV_per_magnetic_atom": -3.6}, {"order": "parallel spins", "energy_meV_per_magnetic_atom": 0}]}, "structure": {"cell": {"a": 26.829, "b": 7.208, "c": 6.717, "beta": 96.64}, "sites": [["Mn", "4c", 0.25, 0.25, 0], ["H", "8f", 0.0491, 0.0572, 0.7514], ["H", "8f", 0.1054, 0.2835, 0.2119], ["H", "8f", 0.1387, 0.1335, 0.7361], ["H", "8f", 0.2048, 0.1032, 0.5702], ["H", "8f", 0.2351, 0.0913, 0.3893], ["C", "4e", 0, 0.3453, 0.25], ["C", "8f", 0.0272, 0.345, 0.7439], ["C", "8f", 0.0436, 0.47, 0.2364], ["C", "8f", 0.0611, 0.2002, 0.7432], ["C", "8f", 0.093, 0.426, 0.2209], ["C", "8f", 0.1113, 0.2441, 0.7319], ["C", "8f", 0.1273, 0.4279, 0.7169], ["C", "8f", 0.1806, 0.4686, 0.6944], ["O", "4e", 0, 0.1766, 0.25], ["O", "8f", 0.1928, 0.3683, 0.1559], ["O", "8f", 0.2119, 0.0194, 0.4634], ["O", "8f", 0.2122, 0.3336, 0.7139]], "relaxed_in": "r²SCAN+rVV10", "starting_structure": "a measured one from the Crystallography Open Database"}, "ground_state": {"method": "r²SCAN+rVV10", "program": "dft", "energy_above_hull_meV_per_atom": 168}, "notes_on_the_results": {"notes": ["By their coarse meshes of k-points, the list's energies can be several meV off.", "Spins are opposed in all of the Mn–Mn pairs at 4.93 Å and in none at 6.72 Å. The spins form alternating (110) layers, 3.5 Å apart.", "This is the lowest state found from eight collinear starts. The list's distances and energies, per Mn, are from rougher runs with fewer k-points, on the structure relaxed from parallel spins. With the full k-points, and relaxed only where that promised a gain, this state lies 6.4 meV per Mn below parallel spins. Relaxing this order promised next to no gain, so its structure is the one to which the parallel start relaxed. The list leaves out further states, from −3.5 up."]}}